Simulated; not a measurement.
{"formula": "Li3Mg(CO3)(PO4)", "space_group": "P2_1", "property": "refractive index and optical absorption", "method": {"name": "r²SCAN by independent particles, moved to HSE06's gap, without excitons, local fields, phonons or spin–orbit coupling", "program": "dft", "known_error": "In our tests on 54 crystals with direct gaps over 1.2 eV, it missed the refractive index measured below the gap by 3% on average, while Abbe numbers were about a quarter too high, and absorption near the edge was often only half the measured."}, "notes": ["The onsets share the error of HSE06's gap. In our tests on 19 crystals other than halides to which it gave over 6 eV, HSE06 missed the measured gap, mostly an edge of absorption, by 0.65 eV on average, and was usually too narrow.", "The remaining notes are on the crystal's structure and ground state.", "The gap in r²SCAN is typically 20 to 30% too narrow, by our tests."], "structure": {"cell": {"a": 4.966, "b": 6.391, "c": 8.263, "beta": 91.89}, "sites": [["Li", "2a", 0.0265, 0, 0.0021], ["Li", "2a", 0.4118, 0.2808, 0.8298], ["Li", "2a", 0.4369, 0.1195, 0.4819], ["Mg", "2a", 0.0488, 0.765, 0.7253], ["C", "2a", 0.4741, 0.2699, 0.1339], ["P", "2a", 0.0453, 0.7648, 0.3334], ["O", "2a", 0.0491, 0.0736, 0.7672], ["O", "2a", 0.0722, 0.4531, 0.7637], ["O", "2a", 0.084, 0.2505, 0.5004], ["O", "2a", 0.2256, 0.2595, 0.0843], ["O", "2a", 0.3527, 0.7831, 0.3549], ["O", "2a", 0.3401, 0.7827, 0.9706], ["O", "2a", 0.4636, 0.7661, 0.7147]], "relaxed_in": "r²SCAN", "starting_structure": "a calculated one from the Alexandria database"}, "values": {"refractive_index_at_long_wavelengths": 1.57, "electronic_permittivity": 2.46, "refractive_index_at_589_nm": 1.58, "refractive_index_at_589_nm_by_polarisation": {"along b": 1.52, "at 34° from c": 1.6, "at 35° from a": 1.61}, "birefringence_at_long_wavelengths": 0.083, "birefringence_at_589_nm": 0.087, "abbe_number": 76, "onset_of_direct_absorption_at_1_per_μm_eV": 7.66, "onset_above_band_gap_eV": 0.17, "onset_of_direct_absorption_at_10_per_μm_eV": 8.08, "direct_absorption_at_589_nm_per_μm": 0, "efficiency_of_an_ideal_solar_cell_0.5_μm_thick_by_direct_absorption_percent": 0.0}, "ground_state": {"method": "r²SCAN", "program": "dft", "energy_above_hull_meV_per_atom": 52, "magnetic_order": "none"}, "notes_on_the_results": {"notes": ["Every transition is moved up by 1.15 eV, which makes the least direct gap 7.49 eV, as in HSE06. That is also its band gap.", "The transition across r²SCAN's least direct gap, at Γ, is forbidden or nearly so: its Kane energy 2|p|²/m is under 0.01 eV. The first transition at that point whose mean Kane energy is 1 eV or more lies 1.28 eV higher.", "Some polarisation reaches 1 per μm at 7.62 eV, and at 7.80 eV all of them do, a spread of 0.18 eV. The first polarisation lies at 31° from c and the last along b, 90° apart.", "Up to 14 eV, the mean ε₂, smoothed by 0.1 eV, has a peak of 3.3 at 9.0 eV."]}, "run_times": {"this_property": ["HSE06 single point with band energies (26 atoms, 24 k-points, bands at 4 k-points): 28 s on 16 vCPUs (Intel Xeon).", "r²SCAN single point with independent-particle optics (26 atoms, 72 k-points, 36-point k-mesh for the optics, 138 bands, k·p interpolation between the k-points): 89 s on 4 vCPUs (Intel Xeon).", "r²SCAN single point with independent-particle optics (26 atoms, 72 k-points, 1 k-point for the optics, 47 empty bands): 50 s on 4 vCPUs (Intel Xeon).", "Together these used 17 vCPU-minutes."]}}